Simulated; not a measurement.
{"material": "amorphous SiO₂/largely crystalline HfO₂ with an oxide layer of 75% Y and 25% Rb", "family": "dipole layers between amorphous silica and largely crystalline hafnia", "design": {"dopant": "Y", "codopant": "Rb", "share": 25}, "added_cations_1e14_per_cm2": {"Rb": 1.81, "Y": 5.44}, "method": "Learned potentials made this structure. NEP89 quenched the two films, and PET-MAD relaxed them, and then, with every mass set to 25 u, melted the middle of the stack at 5000 K, held it at 3200 K for 4.5 ps, cooled it to 1400 K in 9 ps and then to 100 K, and relaxed it. r²SCAN at 500 eV (PAW, Γ point, dipole correction) then relaxed it for up to 12 steps, towards 0.12 eV/Å. Atoms tagged 0 stayed where the potentials put them, and those tagged 2 moved as one body. The undoped stacks' and crystalline oxides' values were calculated beforehand in the DFT code, with the same PAW files. A threshold shift is the vacuum step of a blank, which is the same stack with a layer of HfO₂, less this stack's.", "check_against_measurements": "This method missed its check: for six elements, differences between mean shifts were 0.32 V off, where 0.25 was allowed and predicting no change gives 0.44. That supports a large change's direction, and not its size. The other quantities are unchecked. No measured shift was compared for Rb. Measured with Y alone, in other stacks: −0.14 V for 0.1 nm of its oxide, and −0.22 V for 0.7 nm (Zheng et al., IEEE Transactions on Electron Devices, 2022).", "limits": "There is no silicon channel, gate metal or fixed charge, and the layer was put at the interface by hand. The potentials have no explicit long-range electrostatics. PET-MAD's energies favour large dipoles more than r²SCAN's do, so it probably exaggerates differences between layers. The slab's free faces can set its gap. The melt's height is fixed by an assumed volume for each oxide, which the added thickness mostly repeats.", "note": "This is one small glass. Its step scatters from glass to glass by 0.6 to 1.2 V, depending on the layer, so only the mean of many is a prediction. A state's shares are as the DFT code divides it among the atoms, and another division would give other shares.", "zero_of_the_shifts": "The blank only adds HfO₂ to HfO₂, which should shift nothing, yet its vacuum step lies 0.26 ± 0.05 V from that of the stack with no layer, for an unknown cause. So the zero of these shifts is unsure by about that much, and those from the blank were mostly more negative than the measured ones.", "threshold_shift_of_all_cells_V": {"mean": -1.014, "standard_error": 0.09, "cells": 125, "mean_from_the_stack_with_no_layer": -0.749}, "r2SCAN": {"vacuum_step_hafnia_less_silica_eV": 0.502, "slab_gap_eV": 3.548, "highest_filled_state_shares": {"O": 0.95, "Si": 0.0, "Hf": 0.04, "Y": 0.01, "Rb": 0.0}, "lowest_empty_state_shares": {"O": 0.66, "Si": 0.22, "Hf": 0.01, "Y": 0.06, "Rb": 0.06}, "threshold_shift_V": -1.897, "largest_force_left_eV_per_angstrom": 0.052, "dopants": {"Rb": {"effective_coordination_number": 5.07, "oxygen_bond_angstrom": 2.941, "share_of_its_oxygens_on_Si": 0.55, "share_of_its_oxygens_on_Hf": 0.55}, "Y": {"effective_coordination_number": 5.46, "oxygen_bond_angstrom": 2.279, "share_of_its_oxygens_on_Si": 0.3, "share_of_its_oxygens_on_Hf": 0.74}}, "Si_O_Si_bridges": 44, "oxygens_on_one_Si": 8, "O_O_bonds": 0}, "structure_from_the_learned_potentials": {"cell_angstrom": [10.5, 10.5, 29.0], "elements": "O O Si O Si O O O O O Si Si O O O O O O O Si O O Si O O O O O Si O O O O Si O Si O Si O O Si O O O Si O O O Si O Si Si Si Si Si O O O O O O O O O Si Si Si Si O Si O Si O O O Hf O O O O O O O Hf Hf O O O O O Hf Hf O O O O O O Hf Hf O O Hf O Hf O O Hf Hf O Hf Hf O O Hf O Hf O O Hf O O O O O O Hf O Hf O O Hf O O O Hf O Hf Hf O O Hf Hf O O O O Y O Y O Y O Y Y O O Y Rb Rb O O", "tags": "111011001000011111000100110010101011101010011011010000000011000001111111212212121112222111212211112111111221122112221222212122221122111211222112111111111111111111", "positions_angstrom": [[3.052, 3.238, 11.892], [10.286, 4.913, 9.426], [2.404, 0.357, 9.274], [2.556, 7.418, 8.537], [2.103, 3.249, 10.629], [7.437, 0.987, 13.215], [2.048, 0.667, 7.71], [3.734, 3.728, 5.776], [1.432, 9.614, 9.679], [0.396, 8.59, 7.492], [4.088, 7.032, 8.187], [5.14, 9.681, 6.657], [4.251, 5.845, 7.099], [1.429, 9.561, 15.254], [3.861, 10.27, 9.741], [8.433, 3.946, 11.851], [0.114, 7.485, 9.752], [0.821, 6.167, 11.772], [7.866, 5.01, 7.387], [4.957, 4.532, 6.461], [5.914, 10.472, 7.859], [8.279, 10.46, 9.09], [1.022, 4.642, 8.35], [4.654, 8.32, 7.397], [6.86, 1.632, 10.593], [6.279, 9.115, 10.046], [7.579, 8.41, 7.688], [7.849, 2.363, 8.127], [9.606, 2.838, 11.585], [9.134, 9.117, 5.615], [9.877, 1.999, 12.922], [1.551, 3.405, 7.438], [7.11, 4.42, 9.713], [1.189, 8.236, 8.84], [5.204, 0.258, 11.956], [10.259, 6.136, 10.524], [4.538, 8.259, 11.554], [7.139, 3.821, 8.207], [3.604, 5.998, 12.067], [9.204, 5.132, 5.244], [2.107, 6.219, 12.806], [6.347, 9.361, 5.582], [3.873, 10.435, 5.984], [2.214, 4.456, 9.521], [4.938, 9.669, 10.823], [7.524, 7.031, 5.501], [6.192, 5.877, 11.683], [0.615, 3.467, 11.378], [2.306, 0.413, 6.126], [2.068, 1.748, 10.006], [7.704, 5.474, 5.839], [7.001, 9.549, 8.682], [0.225, 5.644, 5.632], [2.143, 3.384, 5.896], [7.676, 8.526, 6.062], [5.615, 3.677, 7.678], [6.231, 4.824, 5.432], [2.024, 1.841, 5.393], [4.779, 6.569, 9.577], [9.41, 1.954, 10.254], [0.423, 7.21, 5.176], [0.58, 5.734, 7.226], [1.295, 9.807, 5.46], [1.266, 4.502, 5.067], [0.193, 8.676, 5.901], [4.821, 6.699, 11.198], [7.548, 5.113, 11.087], [8.046, 1.5, 9.516], [8.71, 6.284, 11.023], [6.318, 1.469, 12.188], [5.679, 2.839, 12.676], [2.215, 8.146, 15.255], [9.164, 6.83, 22.098], [4.029, 5.38, 20.306], [7.414, 9.583, 23.872], [5.667, 8.294, 23.492], [3.377, 0.077, 20.052], [2.169, 4.31, 21.908], [7.133, 6.652, 16.907], [3.918, 1.9, 23.93], [4.932, 7.885, 18.48], [2.028, 4.952, 13.772], [3.136, 1.633, 17.598], [9.171, 3.052, 23.496], [0.416, 0.466, 22.397], [5.672, 4.302, 21.911], [0.42, 1.9, 23.925], [7.768, 4.308, 14.747], [9.582, 5.361, 18.031], [4.938, 4.996, 15.589], [9.165, 8.295, 23.49], [9.086, 9.612, 19.829], [3.912, 9.584, 23.866], [7.416, 7.143, 23.918], [3.322, 2.98, 19.855], [3.046, 2.69, 14.889], [9.945, 8.336, 17.017], [0.107, 8.19, 19.66], [7.416, 5.711, 22.392], [6.741, 4.666, 16.338], [9.145, 0.054, 15.501], [6.401, 10.486, 17.268], [7.338, 1.47, 18.431], [0.523, 0.186, 20.266], [1.891, 1.499, 19.293], [3.913, 7.145, 23.918], [3.916, 4.34, 23.864], [2.184, 4.708, 19.76], [0.225, 10.272, 16.711], [0.412, 9.586, 23.862], [3.915, 5.714, 22.392], [0.37, 6.889, 18.066], [7.571, 5.694, 20.265], [7.42, 1.898, 23.933], [3.917, 0.466, 22.404], [0.418, 4.341, 23.859], [6.554, 6.795, 18.871], [5.67, 9.553, 21.913], [2.167, 6.833, 22.094], [5.671, 3.049, 23.498], [2.169, 1.581, 22.11], [2.27, 6.984, 18.96], [5.666, 6.827, 22.102], [5.464, 1.807, 18.997], [2.164, 9.556, 21.908], [9.169, 4.306, 21.908], [2.169, 3.052, 23.494], [5.669, 1.577, 22.116], [1.967, 2.925, 16.565], [7.414, 2.734, 16.808], [9.167, 1.581, 22.112], [7.418, 0.464, 22.405], [9.021, 0.123, 18.096], [0.624, 3.152, 19.662], [7.61, 0.408, 20.281], [2.165, 8.297, 23.487], [0.4, 5.626, 20.289], [5.319, 3.639, 19.844], [0.415, 5.716, 22.386], [7.421, 4.339, 23.866], [9.16, 9.556, 21.912], [9.291, 4.324, 19.744], [1.994, 8.879, 19.887], [0.417, 7.145, 23.914], [1.909, 9.728, 18.113], [5.655, 4.897, 18.289], [2.019, 7.577, 13.674], [8.511, 2.162, 14.833], [3.736, 8.184, 15.774], [1.392, 2.815, 13.505], [2.271, 4.609, 17.668], [3.746, 6.464, 17.174], [7.648, 3.168, 19.566], [7.836, 9.004, 16.768], [4.335, 4.071, 13.664], [1.576, 6.982, 16.281], [0.702, 1.582, 17.506], [4.393, 10.388, 18.051], [9.91, 5.859, 14.788], [9.456, 9.723, 12.346], [7.83, 8.326, 18.947], [0.31, 3.025, 15.328]]}, "structure_after_r2SCAN": {"cell_angstrom": [10.5, 10.5, 29.0], "elements": "O O Si O Si O O O O O Si Si O O O O O O O Si O O Si O O O O O Si O O O O Si O Si O Si O O Si O O O Si O O O Si O Si Si Si Si Si O O O O O O O O O Si Si Si Si O Si O Si O O O Hf O O O O O O O Hf Hf O O O O O Hf Hf O O O O O O Hf Hf O O Hf O Hf O O Hf Hf O Hf Hf O O Hf O Hf O O Hf O O O O O O Hf O Hf O O Hf O O O Hf O Hf Hf O O Hf Hf O O O O Y O Y O Y O Y Y O O Y Rb Rb O O", "tags": "111011001000011111000100110010101011101010011011010000000011000001111111212212121112222111212211112111111221122112221222212122221122111211222112111111111111111111", "positions_angstrom": [[3.102, 3.152, 11.834], [10.278, 4.88, 9.406], [2.398, 0.344, 9.276], [2.556, 7.418, 8.537], [2.116, 3.228, 10.613], [7.462, 0.867, 13.185], [2.048, 0.667, 7.71], [3.734, 3.728, 5.776], [1.42, 9.608, 9.677], [0.396, 8.59, 7.492], [4.088, 7.032, 8.187], [5.14, 9.681, 6.657], [4.251, 5.845, 7.099], [1.471, 9.29, 15.248], [3.849, 10.242, 9.74], [8.469, 3.915, 11.824], [0.139, 7.444, 9.74], [0.832, 6.096, 11.752], [7.866, 5.01, 7.387], [4.957, 4.532, 6.461], [5.914, 10.472, 7.859], [8.295, 10.448, 9.046], [1.022, 4.642, 8.35], [4.654, 8.32, 7.397], [6.898, 1.566, 10.576], [6.269, 9.097, 10.027], [7.579, 8.41, 7.688], [7.849, 2.363, 8.127], [9.63, 2.792, 11.561], [9.134, 9.117, 5.615], [9.892, 1.889, 12.848], [1.551, 3.405, 7.438], [7.108, 4.405, 9.711], [1.189, 8.236, 8.84], [5.202, 0.227, 11.942], [10.27, 6.098, 10.515], [4.538, 8.214, 11.54], [7.139, 3.821, 8.207], [3.614, 5.912, 12.001], [9.204, 5.132, 5.244], [2.132, 6.07, 12.77], [6.347, 9.361, 5.582], [3.873, 10.435, 5.984], [2.217, 4.456, 9.513], [4.931, 9.632, 10.823], [7.524, 7.031, 5.501], [6.22, 5.873, 11.668], [0.638, 3.435, 11.372], [2.306, 0.413, 6.126], [2.034, 1.733, 9.976], [7.704, 5.474, 5.839], [7.001, 9.549, 8.682], [0.225, 5.644, 5.632], [2.143, 3.384, 5.896], [7.676, 8.526, 6.062], [5.615, 3.677, 7.678], [6.231, 4.824, 5.432], [2.024, 1.841, 5.393], [4.794, 6.553, 9.558], [9.443, 1.976, 10.185], [0.423, 7.21, 5.176], [0.58, 5.734, 7.226], [1.295, 9.807, 5.46], [1.266, 4.502, 5.067], [0.193, 8.676, 5.901], [4.827, 6.651, 11.186], [7.569, 5.082, 11.087], [8.077, 1.482, 9.498], [8.724, 6.257, 11.004], [6.361, 1.4, 12.17], [5.765, 2.801, 12.617], [2.27, 7.885, 15.267], [9.184, 6.441, 22.042], [4.056, 5.01, 20.236], [7.434, 9.194, 23.815], [5.687, 7.905, 23.436], [3.392, -0.283, 19.989], [2.188, 3.921, 21.852], [7.154, 6.335, 16.895], [3.938, 1.511, 23.874], [4.952, 7.553, 18.474], [2.052, 4.779, 13.7], [3.169, 1.283, 17.514], [9.19, 2.662, 23.44], [0.436, 0.077, 22.341], [5.692, 3.913, 21.855], [0.44, 1.511, 23.869], [7.839, 4.044, 14.754], [9.593, 4.999, 17.963], [4.988, 4.751, 15.57], [9.185, 7.906, 23.434], [9.119, 9.266, 19.788], [3.931, 9.195, 23.81], [7.435, 6.753, 23.862], [3.34, 2.608, 19.791], [3.086, 2.473, 14.811], [9.959, 7.975, 16.958], [0.123, 7.834, 19.596], [7.436, 5.322, 22.335], [6.782, 4.358, 16.339], [9.19, -0.264, 15.422], [6.431, 10.124, 17.217], [7.348, 1.104, 18.391], [0.544, -0.174, 20.21], [1.916, 1.134, 19.242], [3.933, 6.755, 23.861], [3.936, 3.95, 23.807], [2.205, 4.333, 19.717], [0.229, 9.939, 16.696], [0.431, 9.196, 23.806], [3.934, 5.324, 22.335], [0.381, 6.533, 18.034], [7.593, 5.322, 20.21], [7.44, 1.509, 23.876], [3.936, 0.077, 22.348], [0.438, 3.952, 23.803], [6.571, 6.457, 18.866], [5.69, 9.164, 21.857], [2.186, 6.444, 22.038], [5.69, 2.659, 23.442], [2.189, 1.191, 22.053], [2.286, 6.642, 18.908], [5.686, 6.438, 22.045], [5.483, 1.449, 18.937], [2.183, 9.167, 21.852], [9.188, 3.916, 21.852], [2.189, 2.663, 23.438], [5.689, 1.188, 22.06], [2.02, 2.591, 16.521], [7.437, 2.401, 16.764], [9.186, 1.192, 22.056], [7.437, 0.074, 22.348], [9.05, -0.235, 18.042], [0.643, 2.786, 19.609], [7.625, 0.043, 20.216], [2.185, 7.907, 23.431], [0.416, 5.268, 20.214], [5.345, 3.277, 19.798], [0.435, 5.326, 22.33], [7.44, 3.95, 23.81], [9.18, 9.167, 21.855], [9.319, 3.955, 19.691], [2.017, 8.523, 19.839], [0.436, 6.756, 23.857], [1.91, 9.409, 18.078], [5.689, 4.556, 18.248], [2.084, 7.4, 13.664], [8.591, 1.918, 14.86], [3.785, 7.925, 15.797], [1.43, 2.634, 13.454], [2.302, 4.263, 17.62], [3.779, 6.148, 17.165], [7.68, 2.803, 19.506], [7.847, 8.63, 16.744], [4.348, 3.902, 13.671], [1.628, 6.689, 16.24], [0.724, 1.261, 17.433], [4.418, 10.024, 17.983], [9.943, 5.619, 14.792], [9.571, 9.541, 12.643], [7.859, 7.97, 18.92], [0.358, 2.751, 15.275]]}, "run_times": ["melt and quench of 2 cells with the learned potential PET-MAD, 64 runs (162 atoms): 2,376 to 4,956 s each on 4 vCPUs (AMD EPYC, Intel Xeon).", "r²SCAN relaxation, 126 runs (162 atoms): 130 to 880 s each on 16 vCPUs (AMD EPYC, Intel Xeon).", "HSE06 single point, 4 runs (162 atoms): 788 to 1,684 s each on 16 vCPUs (Intel Xeon)."]}